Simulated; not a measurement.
{"formula": "Au3In2Ga2", "space_group": "C2/m", "property": "electric field gradients and quadrupole couplings", "method": {"name": "r²SCAN", "program": "dft", "known_error": "These runs use's own PAW data, which differ from the ground state's."}, "notes": ["The gradients are for atoms at rest. Vzz is the tensor's principal value of largest size. A coupling is the size of eQVzz/h, for the isotope's tabulated quadrupole moment Q (Stone, IAEA, INDC(NDS)-0833, 2021). A site's number counts its element's sites in the structure's order.", "Spin–orbit coupling is left out, which can move the gradients at and beside Au and In. In our tests it moved some heavy elements' by next to nothing, and Bi's in Bi₂Se₃ by over half."], "caution": "Some of these results are doubtful; see the notes after them.", "values": {"sites": {"Au1": {"Vzz_1e21_V_per_m2": -27.7, "asymmetry": 0.03, "Vzz_axis": "towards a neighbouring Ga", "isotope": "197Au", "quadrupole_coupling_size_MHz": 366, "highest_NQR_line_MHz": 183}, "Au2": {"Vzz_1e21_V_per_m2": -18.9, "asymmetry": 0.17, "Vzz_axis": "at 49° to its shortest bond (to Ga)", "isotope": "197Au", "quadrupole_coupling_size_MHz": 250, "highest_NQR_line_MHz": 126}, "In": {"Vzz_1e21_V_per_m2": 15.6, "asymmetry": 0.25, "isotope": "115In", "quadrupole_coupling_size_MHz": 290, "highest_NQR_line_MHz": 48.2}, "Ga": {"Vzz_1e21_V_per_m2": -7.15, "asymmetry": 0.24, "isotope": "69Ga", "quadrupole_coupling_size_MHz": 29.6, "highest_NQR_line_MHz": 14.9}}}, "structure": {"cell": {"a": 12.883, "b": 3.821, "c": 6.776, "beta": 119.07}, "sites": [["Au", "2a", 0, 0, 0], ["Au", "4i", 0.123, 0, 0.6866], ["In", "4i", 0.4218, 0, 0.6567], ["Ga", "4i", 0.2221, 0, 0.1346]], "relaxed_in": "r²SCAN", "starting_structure": "a calculated one from the Alexandria database"}, "ground_state": {"method": "r²SCAN", "program": "dft", "energy_above_hull_meV_per_atom": 90, "magnetic_order": "none"}, "notes_on_the_results": {"notes": ["By Löwdin's projections in the DFT code, Au1's d orbitals hold 9.59 electrons, and dxy + dx²−y² − (dxz + dyz)/2 − dz² is +0.06, with z along the axis of Vzz; Au2's d orbitals hold 9.60 electrons, and dxy + dx²−y² − (dxz + dyz)/2 − dz² is +0.04, with z along the axis of Vzz. These counts move charge from anions to cations, so they compare only between sites with like neighbours, and to about 0.03 electron. A positive imbalance makes Vzz more positive, but uneven p orbitals, which aren't counted, often outweigh it.", "The gradient at Au1 and Au2 is less sure than the known error says. Those of linear gold(I) were 11 to 38% too small, and those of square-planar gold(III) up to 1.9 mm/s off, most of all where the measured one is near zero.", "At In and Ga, a coarser mesh of k-points may change the gradient by up to a quarter, or by 0.04 × 10²¹ V/m² where it is small."]}, "run_times": {"this_property": ["r²SCAN single point with electric field gradients (7 atoms, 2,940 k-points): 46 s on 16 vCPUs (Intel Xeon).", "r²SCAN single point with electric field gradients on a coarser k-mesh as a check (7 atoms, 1,296 k-points): 23 s on 4 vCPUs (AMD EPYC).", "r²SCAN single point (7 atoms, 648 k-points): 11 s on 16 vCPUs (AMD EPYC).", "Together these used 17 vCPU-minutes."]}}